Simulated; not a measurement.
{"formula": "SrGa4Sn4", "space_group": "P4_2/nmc", "property": "Mössbauer parameters", "of": {"nucleus": "119Sn"}, "method": {"name": "r²SCAN", "program": "dft", "known_error": "In our tests its isomer shifts missed 27 measured ones by 0.12 mm/s on average, and its splittings were typically a quarter off, and too large for tin(II)."}, "notes": ["The parameters are for atoms at rest. Velocities are for the γ ray of 23.87 keV. The splitting has the sign of eQVzz, for the excited level's tabulated quadrupole moment Q of −132 mb (Stone, IAEA, INDC(NDS)-0833, 2021).", "The isomer shift is against CaSnO₃ or SnO₂, from the density at the nucleus by a straight line that is fitted to the measured shifts of 27 sites. How well it ranks similar crystals hasn't been tested.", "Spin–orbit coupling is left out, which can move the gradients at and beside Sn. In our tests it moved some heavy elements' by next to nothing, and Bi's in Bi₂Se₃ by over half.", "The remaining notes are on the crystal's structure and ground state.", "r²SCAN puts grey tin, the reference for Sn, about 0.1 eV per atom too far below white tin, the metal (against the real difference in Mehl et al., arXiv:2010.07168). So a metal's formation energy can be about 0.1 eV too high for each Sn atom, as our fit to measured intermetallics also finds, with a wide scatter. That changes its energy above the hull only where elemental Sn is a competing phase."], "structure": {"origin_choice": 2, "cell": {"a": 6.206, "c": 11.614}, "sites": [["Sr", "2a", 0.75, 0.25, 0.75], ["Ga", "8g", 0.25, 0.0398, 0.7015], ["Sn", "8g", 0.25, -0.0045, 0.9524]], "relaxed_in": "r²SCAN", "starting_structure": "a calculated one from the Alexandria database"}, "values": {"sites": {"Sn": {"isomer_shift_mm_per_s": 2.64, "quadrupole_splitting_mm_per_s": 0.59, "Vzz_1e21_V_per_m2": -6.84, "asymmetry": 0.5, "Vzz_axis": "at 52° to its shortest bond (to Ga)"}}}, "ground_state": {"method": "r²SCAN", "program": "dft", "energy_above_hull_meV_per_atom": 166, "magnetic_order": "none"}, "notes_on_the_results": {"notes": ["By Löwdin's projections, Sn's valence shell holds 1.53 s and 2.35 p electrons, of which the p orbital along the axis of Vzz holds 0.85 electrons, and the two across it 0.75 each on average. These counts move charge from anions to cations, so they compare only between sites with like neighbours, and to about 0.03 electron. In our tests an imbalance of under 0.2 electron followed the gradient poorly. In a few test crystals an s electron was worth about +3.6 mm/s of shift, and a p electron −0.4."]}, "run_times": {"this_property": ["r²SCAN single point with electric field gradients, 2 runs (18 atoms): 12 s (192 k-points) and 28 s (400 k-points) on 16 vCPUs.", "r²SCAN single point (18 atoms, 192 k-points): 30 s on 16 vCPUs (Intel Xeon).", "Together these used 19 vCPU-minutes."]}}